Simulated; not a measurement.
{"formula": "Cs2PdI2Br4", "space_group": "I4/mmm", "property": "phonon spectrum", "method": {"name": "harmonic phonons by finite displacements in r²SCAN+rVV10", "program": "The DFT code for the forces and phonopy 4.13 for the interpolation, with our own scripts for the force constants and sums", "known_error": "In our tests of r²SCAN on insulators without moments, the highest optical frequency at Γ, without any longitudinal shift, was typically 1.3% from the measured one (91 crystals) and the entropy at 298 K 1.2% (62), with nine in ten within about 6 and 4%, but one soft polar mode was 30% too low."}, "notes": ["The force constants are from frozen waves at 4 distinct wavevectors, on a superlattice that is at least 14 Å across.", "The LO–TO splitting is from Born charges and ε∞ found by perturbation theory with r²SCAN.", "The optical frequencies at Γ are without the shift of the longitudinal modes.", "The sums over the modes are given whether or not the crystal survives to each temperature, and leave out anharmonicity and thermal expansion.", "An instability between the calculated wavevectors could be missed, as could a weak one to a uniform strain.", "The Debye temperature is that of a Debye spectrum with the same mean frequency, and can lie far from the usual one, which rests on the sound waves.", "The dispersion's lines are in the reciprocal axes of the conventional cell, and run from Γ up to the wave that doubles the primitive cell. A point with * is interpolated, which is least sure for the lowest branches, and can make a real mode imaginary. At ζ = 0 the longitudinal modes have their shift for that direction.", "Wavevectors q are in the reciprocal axes of the conventional cell.", "The values leave out spin–orbit coupling.", "The remaining notes are on the crystal's structure and ground state.", "With spin–orbit coupling a gap in r²SCAN+rVV10 is usually too narrow, so it needn't be nearer the real one than the gap without."], "caution": "The crystal's structure or ground state is in some doubt; see the notes after the results.", "structure": {"cell": {"a": 8.414, "c": 8.887}, "sites": [["Cs", "4d", 0, 0.5, 0.25], ["Pd", "2a", 0, 0, 0], ["I", "4e", 0, 0, 0.3382], ["Br", "8h", 0.2066, 0.2066, 0]], "relaxed_in": "r²SCAN+rVV10", "starting_structure": "a calculated one from the Materials Project"}, "values": {"has_imaginary_modes": false, "highest_frequency_cm-1": 259, "optical_frequencies_at_gamma_cm-1": [29, 29, 41, 45, 45, 55, 58, 58, 59, 61, 67, 67, 72, 72, 73, 116, 116, 121, 121, 129, 175, 193, 254, 254], "highest_longitudinal_frequency_at_gamma_cm-1": 259, "frequencies_at_zone_boundary_cm-1": {"q = (1/2, 1/2, 0)": [19, 20, 31, 35, 35, 36, 45, 54, 55, 57, 57, 61, 61, 66, 67, 68, 72, 77, 114, 115, 120, 121, 132, 175, 192, 254, 255], "q = (0, 0, 1)": [24, 36, 36, 43, 43, 47, 48, 48, 49, 57, 57, 61, 62, 62, 62, 62, 67, 73, 114, 116, 120, 120, 137, 175, 191, 254, 254], "q = (1/2, 0, 1/2)": [34, 34, 35, 35, 46, 49, 51, 54, 54, 55, 58, 58, 62, 63, 68, 70, 72, 74, 110, 115, 120, 120, 146, 176, 192, 254, 256]}, "dispersion_cm-1": {"(ζ, 0, 0)": {"ζ = 0": [0, 0, 0, 29, 29, 41, 45, 54, 55, 58, 58, 59, 61, 67, 71, 72, 72, 73, 116, 116, 121, 122, 129, 175, 193, 254, 259], "ζ = 1/2*": [20, 34, 36, 37, 37, 41, 48, 49, 54, 54, 55, 58, 63, 64, 66, 66, 68, 76, 114, 116, 120, 120, 134, 175, 192, 253, 257], "ζ = 1": [24, 36, 36, 43, 43, 47, 48, 48, 49, 57, 57, 61, 62, 62, 62, 62, 67, 73, 114, 116, 120, 120, 137, 175, 191, 254, 254]}, "(ζ, ζ, 0)": {"ζ = 0": [0, 0, 0, 29, 29, 41, 45, 54, 55, 58, 58, 59, 61, 67, 71, 72, 72, 73, 116, 116, 121, 122, 129, 175, 193, 254, 259], "ζ = 1/4*": [11, 14, 30, 37, 38, 39, 39, 50, 55, 55, 58, 62, 63, 65, 68, 70, 70, 76, 115, 115, 120, 121, 131, 176, 193, 254, 257], "ζ = 1/2": [19, 20, 31, 35, 35, 36, 45, 54, 55, 57, 57, 61, 61, 66, 67, 68, 72, 77, 114, 115, 120, 121, 132, 175, 192, 254, 255]}, "(0, 0, ζ)": {"ζ = 0": [0, 0, 0, 29, 29, 45, 45, 48, 55, 58, 58, 59, 67, 67, 72, 72, 73, 92, 116, 121, 121, 121, 129, 175, 193, 254, 254], "ζ = 1/2*": [25, 25, 39, 39, 47, 47, 48, 54, 55, 55, 60, 60, 61, 61, 69, 69, 72, 76, 111, 116, 121, 121, 146, 176, 191, 255, 255], "ζ = 1": [24, 36, 36, 43, 43, 47, 48, 48, 49, 57, 57, 61, 62, 62, 62, 62, 67, 73, 114, 116, 120, 120, 137, 175, 191, 254, 254]}}, "density_of_states": {"bin_width_cm-1": 20, "percent_of_modes": [1, 14, 27, 24, 0, 8, 8, 2, 4, 4, 0, 0, 7]}, "mean_frequency_cm-1": 90, "mean_frequency_by_element_cm-1": {"Cs": 49, "Pd": 155, "I": 66, "Br": 106}, "debye_temperature_of_the_mean_frequency_K": 173, "widest_gap_cm-1": 60, "branch_groups": [{"branches": 18, "range_cm-1": [0, 92], "kinetic_energy_percent": {"Br": 34, "Cs": 33, "I": 28}}, {"branches": 4, "range_cm-1": [109, 122], "kinetic_energy_percent": {"Br": 75, "Pd": 19}}, {"branches": 1, "range_cm-1": [129, 146], "kinetic_energy_percent": {"I": 83}}, {"branches": 1, "range_cm-1": [174, 176], "kinetic_energy_percent": {"Br": 100}}, {"branches": 1, "range_cm-1": [191, 193], "kinetic_energy_percent": {"Br": 99}}, {"branches": 2, "range_cm-1": [253, 259], "kinetic_energy_percent": {"Pd": 63, "Br": 37}}], "zero_point_energy_meV_per_atom": 16.8, "vibrational_free_energy_meV_per_atom": {"50 K": 14, "100 K": 4, "200 K": -32, "298 K": -79, "600 K": -269, "1000 K": -581}, "vibrational_entropy_J_per_K_mol_atoms": {"50 K": 12.8, "100 K": 25.8, "200 K": 41.5, "298 K": 51.1, "600 K": 68.4, "1000 K": 81.1}, "isochoric_heat_capacity_J_per_K_mol_atoms": {"50 K": 15.8, "100 K": 21.1, "200 K": 23.8, "298 K": 24.4, "600 K": 24.8, "1000 K": 24.9}, "isochoric_specific_heat_at_298_K_J_per_g_K": 0.232, "mean_on_site_force_constant_N_per_m": {"Cs": 21, "Pd": 200, "I": 41, "Br": 71}, "rms_displacement_along_one_axis_at_298_K_Å": {"Cs": 0.18, "Pd": 0.127, "I": 0.162, "Br": 0.158}, "rms_displacement_along_one_axis_at_0_K_Å": {"Cs": 0.054, "Pd": 0.042, "I": 0.05, "Br": 0.053}, "rms_displacement_by_axis_at_298_K_Å": {"Cs": {"c": 0.158, "perpendicular to c": 0.189}, "Pd": {"c": 0.129, "perpendicular to c": 0.127}, "I": {"c": 0.146, "perpendicular to c": 0.169}, "Br": {"c": 0.182, "perpendicular to c": 0.144}}}, "ground_state": {"method": "r²SCAN+rVV10", "program": "dft", "energy_above_hull_meV_per_atom": 0, "magnetic_order": "none"}, "notes_on_the_results": {"notes": ["The zone's boundary is listed only where a wave doubles the cell. The softest mode there has 33% of its kinetic energy on I, 32% on Br and 26% on Cs.", "The remaining notes are on the crystal's structure and ground state.", "The crystal's relaxation began in space group C2/m with 9 atoms in the primitive cell, and ended within 0.03 Å of the higher symmetry of space group I4/mmm.", "In our tests on compounds of Rh, Ir, Pd, Pt or Au with oxygen or a halogen, so narrow a gap in r²SCAN+rVV10 was typically 45 to 65% narrower than HSE06's, which may itself be too wide."]}, "run_times": {"this_property": ["r²SCAN+rVV10 single point (9 atoms, 6×6×6 k-mesh): 25 s on 4 vCPUs (AMD EPYC).", "r²SCAN+rVV10 single point, 28 runs: from 18 s (9 atoms, 6×6×6 k-mesh) to 46 s (18 atoms, 108 k-points) on 16 vCPUs (AMD EPYC), summing to 15 min.", "r²SCAN DFPT permittivity and Born charges with their ground state (9 atoms, 72 k-points, 8×8×8 k-mesh for the density and further k-points of its own for the field's response): 3.3 min on 16 vCPUs (AMD EPYC).", "phonopy, phonon spectrum and thermal properties from given force constants (9 atoms): 1 s on 4 vCPUs (AMD EPYC).", "phonopy, phonon density of states from given force constants (9 atoms): 2 s on 4 vCPUs (AMD EPYC).", "phonopy, phonon dispersion from given force constants (9 atoms): 2 s on 4 vCPUs (AMD EPYC).", "Together these used 5.0 vCPU-hours."]}}